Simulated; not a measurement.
{"formula": "Ba2SrBi2", "space_group": "Cmc2_1", "property": "spin–orbit splittings at the band edges", "method": {"name": "r²SCAN with spin–orbit coupling", "program": "dft", "known_error": "In our tests on 11 semiconductors with no atom heavier than tellurium, r²SCAN's split-off energies were typically 5% under the measured ones (in Carrier and Wei, arXiv:cond-mat/0403409), while its gaps are usually too narrow, and its spin splittings have had only one test against measurement (Sakano et al., arXiv:1205.3005)."}, "notes": ["The bands, and so the gap, were made self-consistent with spin–orbit coupling, with no atom moved.", "Coordinates of k are in the reciprocal axes of the conventional cell.", "The remaining notes are on the crystal's structure and ground state.", "Without spin–orbit coupling, the gap in r²SCAN+rVV10 of a compound of Pb, Bi or Po can be far wider than the real one, as it is in PbTe and Bi₂Te₃.", "With spin–orbit coupling a gap in r²SCAN+rVV10 is usually too narrow, so it needn't be nearer the real one than the gap without."], "caution": "Some of these results are doubtful; see the notes after them.", "values": {"r²SCAN_gap_without_the_coupling_eV": 1.09, "r²SCAN_gap_with_the_coupling_eV": 0.76, "valence_top_at": "near k = (0.01, 0.01, 0)", "conduction_bottom_at": "zone-boundary point k = (0, 1, 0)", "valence_spin_splitting_meV": 7, "valence_spin_splitting_coefficient_α_eV_Å": 0.27, "conduction_spin_splitting_meV": 0, "conduction_spin_splitting_coefficient_α_eV_Å": 0.2}, "structure": {"cell": {"a": 5.279, "b": 19.91, "c": 8.606}, "sites": [["Ba", "4a", 0, 0.0363, 0], ["Ba", "4a", 0, 0.2001, 0.3322], ["Sr", "4a", 0, 0.4014, 0.1591], ["Bi", "4a", 0, 0.1819, 0.7616], ["Bi", "4a", 0, 0.4365, 0.7822]], "relaxed_in": "r²SCAN+rVV10", "starting_structure": "a calculated one from the Alexandria database"}, "ground_state": {"method": "r²SCAN+rVV10", "program": "dft", "energy_above_hull_meV_per_atom": 34, "magnetic_order": "none"}, "notes_on_the_results": {"notes": ["Without the coupling, the valence edge at Γ has three levels within 289 meV. With it, the second pair of levels there lies 221 meV lower than the first, and the third 495 meV lower. The closest fit to one threefold level has a split-off energy of 326 meV. That doesn't count as a value, since without the coupling another level lies only 194 meV beyond them, and may be among those pairs.", "Without the coupling, the conduction edge isn't a threefold level that lies clear of the other bands, so it gets no split-off energy.", "Spins at the valence edge: the band's two branches lie 6.7 meV apart. The edge lies 0.013 Å⁻¹ from Γ, where time reversal makes them meet, and 1.8 meV higher than the band there. Near Γ they part by 2αk, with a linear coefficient α of 0.27 eV Å along [1 0 0], 0.13 along [0 1 0], and next to nothing at right angles to both. The spins circle round the point at right angles to k, in Rashba's pattern. Their component along any one axis makes up at most 84% of their squared length, with each direction of k weighted by its splitting squared. But the spin–orbit field that splits the branches keeps less to one axis than the spins do, since they follow it more fully along some axes than along others. The field's share, which is the largest α² over the sum of α² along α's three principal axes, is 81%, and counts as the overall share. Rashba's pattern makes up 86% of the spins' squared length, with the same weights.", "Spins at the conduction edge: the band's two branches lie within 1 meV of each other. Near the zone-boundary point k = (0, 1, 0) they part by 2αk, with a linear coefficient α of 0.20 eV Å along [1 0 0], 0.06 along [0 1 0], and next to nothing at right angles to both. The spins keep mostly to one axis, along [0 1 0]. Their component along it makes up 91% of their squared length, with each direction of k weighted by its splitting squared. Rashba's pattern makes up 21% of the spins' squared length, with the same weights."]}, "run_times": {"this_property": ["r²SCAN single point, 2 runs (10 atoms): 18 s (24 k-points) and 30 s (120 k-points) on 4 vCPUs (AMD EPYC).", "r²SCAN single point with band energies (10 atoms, 24 k-points, bands at 49 k-points): 18 s on 16 vCPUs (AMD EPYC).", "r²SCAN single point with band energies (10 atoms, 24 k-points, bands at 8 k-points): 13 s on 4 vCPUs (AMD EPYC).", "r²SCAN+SOC single point with band energies (10 atoms, 24 k-points, with a search for the band edges over many further k-points): 85 s on 16 vCPUs (AMD EPYC).", "Together these used 32 vCPU-minutes."]}}